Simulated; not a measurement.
{"formula": "Li2Fe(SO4)2", "space_group": "P2_1/c", "property": "altermagnetism and spin splitting", "method": {"name": "r²SCAN+U (U = 2.5 eV on Fe)", "program": "dft", "known_error": "Its classing of a given order agreed with a second analysis for all 137 antiferromagnets in our tests, and r²SCAN overstated the largest splitting by 40% in the one metal that we set against photoemission (Yang et al., arXiv:2405.12575)."}, "notes": ["A mean splitting is over a k-mesh with points where symmetry allows no splitting, which in our tests made it typically 5% too low, and can hide most of a small one.", "The remaining notes are on the crystal's structure and ground state.", "In our tests on oxides, the gap in r²SCAN with a U missed measured ones by 0.5 eV on average, and was about as often too wide as too narrow.", "r²SCAN+U can choose the wrong magnetic order, or give one to a crystal that really has none."], "values": {"is_altermagnet": true, "largest_spin_moment_within_a_sphere_μB": 3.52, "wave_type": "d", "mean_splitting_in_the_top_1_eV_of_filled_states_eV": 0.004, "mean_splitting_in_the_bottom_1_eV_of_empty_states_eV": 0.003, "largest_splitting_in_those_filled_states_eV": 0.013, "is_clearly_below_other_sorts_of_order": true, "best_other_order_less_best_altermagnet_meV_per_magnetic_atom": 1.3}, "measured": ["Measured: ordered moment 3.23 μB (for Fe, 1.85 K, neutron powder diffraction)."], "structure": {"cell": {"a": 5.003, "b": 8.111, "c": 8.898, "beta": 121.82}, "sites": [["Li", "4e", 0.0076, 0.1327, 0.6029], ["Fe", "2a", 0, 0, 0], ["S", "4e", 0.3335, 0.6998, 0.2977], ["O", "4e", 0.1799, 0.5841, 0.1495], ["O", "4e", 0.1947, 0.6318, 0.7403], ["O", "4e", 0.2827, 0.6523, 0.4411], ["O", "4e", 0.3249, 0.205, 0.1329]], "relaxed_in": "r²SCAN+U (U = 2.5 eV on Fe)", "starting_structure": "a calculated one from the Materials Project"}, "ground_state": {"method": "r²SCAN+U", "program": "dft", "energy_above_hull_meV_per_atom": 2, "magnetic_order": "antiferromagnetic"}, "notes_on_the_results": {"notes": ["In the calculated order, spins are parallel out to 5.00 Å, and opposed in all of the Fe–Fe pairs at 6.02 Å and in all at 6.15 Å. The real crystal's pattern can be another.", "It is an altermagnet, of d-wave type. No translation or inversion takes one spin's atoms to the other's, but a twofold screw rotation does. So the two spins' bands are split, with a sign that changes across two surfaces through Γ. Of the orders that were searched, the best that isn't an altermagnet lies 1.3 meV per Fe higher. That compares the best order of each sort on the structure and k-points of the search's rougher runs, and so leaves out what each gains by relaxing. An order that alternates from cell to cell is no altermagnet. For each of the 7 distinct ways to double the cell, the one that is most like this order was also run, with no atom moved from this order's own relaxed structure. The lowest of those, which alternates across the (100) planes, lies 1.3 meV per Fe higher. The energy that is given for the best other order counts the lowest of the doubled cells too.", "The splittings leave out spin–orbit coupling, and are between each band and the same band of the other spin at its k-point. The largest splitting found in the top 1 eV of the filled states is 0.013 eV, between −0.02 and 0.00 eV from the valence top, at a point near k = (0.38, 0.2, −0.2). Bands are paired in order of energy, which understates a splitting where they cross. Here k is in the reciprocal axes of the conventional cell."]}, "run_times": {"this_property": ["r²SCAN+U single point, 8 runs (spin-polarised): from 26 s (26 atoms, 64 k-points) to 1.7 min (52 atoms, 32 k-points) on 16 vCPUs (AMD EPYC), summing to 7.9 min."]}}